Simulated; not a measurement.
{"material": "NiZn on 6H-SiC(0001)", "family": "contacts to silicon carbide", "design": {"semiconductor": "6H-SiC", "face": "(0001)", "contact": "NiZn"}, "name": "NiZn on 6H-SiC(0001)", "semiconductor": "6H-SiC", "semiconductor_face": "(0001)", "contact": "NiZn", "contact_structure": "relaxed from COD 1538139", "contact_space_group": "P4/mmm", "spin": "none, so any magnetic order is left out", "terminating_element": null, "segregated_element": null, "method": "Periodic cells of alternating semiconductor and contact, each with two interfaces and its own orientation of the contact, which takes the strain. The learned potential PET-MAD chose each cell's endings and arrangement. Our DFT code then relaxed all but the semiconductor's middle in r²SCAN (PAW, 480 eV). A barrier joins r²SCAN's Fermi level to the bulk's HSE06 band edges through the electrostatic potential in that middle, with spin–orbit coupling in the valence edge. It is the named face's, and the interface energy is the mean of that face's and the opposite one's. The interface energy is against the bulk semiconductor and the strained contact, whose strain energy is the learned potential's, at the chemical potentials given, which are in the middle of any range that is left free, and against the pure element for any added atoms. That with no reservoir has each cell at the potentials that favour it least, of those that the two crystals allow. A relaxation has settled once its forces are under 0.12 eV/Å and the next step promises under 0.03 eV, or once they are under 0.35 eV/Å and two steps have gained under 0.03 eV.", "check_against_measurements": {"summary": "This method failed its comparison with measurements on such contacts. Against 8 published barriers of cleanly laid or reacted contacts on bare 6H-SiC, it was 0.39 eV off (root mean square), and 0.18 eV too high on average. Seven more, on oxygen-covered 3C-SiC, were 0.71 eV too low. Over all 15, the difference between two contacts was 0.51 eV off, which is worse than the 0.41 eV of predicting none, and had the right sign in only 12 of 23 pairs that differ by 0.2 eV or more. Most compounds, and interface energies, are unchecked. The calculated gaps are 0.11 to 0.14 eV under the measured ones in Hara's thesis (Kyoto University). So these values are this method's, and aren't known to be a real contact's.", "properties": {}}, "notes": ["on this polar face the barrier is rough, as the potential's slope in the semiconductor's middle is followed in a straight line to the face", "every interface is clean and at 0 K; the search lets the outer 3 to 4 Å of each crystal mix, which for a reactive metal can take up most or all of the contact, as that may be only 11 Å thick", "the search is short and can miss the lowest arrangement, and the barriers have no image lowering or band bending", "the k-mesh is shifted to leave out the zone's centre, so states at a band's very edge aren't sampled; a negative barrier means that the Fermi level lies in the band, and its size is rough", "VASP supplied the band edges' small steps from the k-mesh to the true extrema, and the spin–orbit shift", "the search could add or remove outer atoms, so the element that meets the contact needn't be the one that usually ends this face"], "electron_barrier_eV": 1.16, "hole_barrier_eV": 1.75, "hse06_band_gap_eV": 2.91, "interface_energy_J_per_m2": 1.37, "interface_energy_with_no_reservoir_J_per_m2": 1.98, "values_are": "means over the cells", "cells_without_a_result": 0, "barrier_standard_error_eV": 0.14, "barrier_standard_error_is": "from the 0.27 eV by which such a contact's cells usually scatter", "chemical_potentials_against_the_elements_eV": {"Si": -0.36, "C": -0.36, "Ni": -0.25, "Zn": -0.25}, "cells": [{"contact_face": "(001)", "contact_strains_percent": [0.1, -0.9], "area_angstrom2": 57.4, "formula": "C56Ni40Si63Zn32", "electron_barrier_eV": 1.22, "hole_barrier_eV": 1.69, "interface_energy_J_per_m2": 1.36, "rough_electron_barrier_at_the_opposite_face_eV": 0.91, "k_mesh": [6, 4, 1], "largest_force_eV_per_angstrom": 0.112, "relaxation_settled": true, "thickest_mixed_layer_angstrom": 0.0, "contact_atoms": 72, "contact_atoms_over_3.6_angstrom_from_the_semiconductors": 44, "structure_from_the_learned_potential": {"lattice_angstrom": [[0.0, 5.329, 0.0], [-10.768, -2.664, 0.0], [-4.188, -2.914, 36.223]], "species": ["Ni", "Ni", "Ni", "Ni", "Ni", "Ni", "Ni", "Ni", "Zn", "Zn", "Zn", "Zn", "Zn", "Zn", "Zn", "Zn", "Ni", "Ni", "Ni", "Ni", "Ni", "Ni", "Ni", "Ni", "Si", "Si", "Si", "Si", "Si", "Si", "Si", "C", "C", "C", "C", "C", "C", "C", "Si", "Si", "Si", "Si", "Si", "Si", "Si", "C", "C", "C", "C", "C", "C", "C", "Si", "Si", "Si", "Si", "Si", "Si", "Si", "C", "C", "C", "C", "C", "C", "C", "Si", "Si", "Si", "Si", "Si", "Si", "Si", "C", "C", "C", "C", "C", "C", "C", "Si", "Si", "Si", "Si", "Si", "Si", "Si", "C", "C", "C", "C", "C", "C", "C", "Si", "Si", "Si", "Si", "Si", "Si", "Si", "C", "C", "C", "C", "C", "C", "C", "Si", "Si", "Si", "Si", "Si", "Si", "Si", "C", "C", "C", "C", "C", "C", "C", "Si", "Si", "Si", "Si", "Si", "Si", "Si", "C", "C", "C", "C", "C", "C", "C", "Si", "Si", "Si", "Si", "Si", "Si", "Si", "Ni", "Ni", "Ni", "Ni", "Ni", "Ni", "Ni", "Ni", "Zn", "Zn", "Zn", "Zn", "Zn", "Zn", "Zn", "Zn", "Ni", "Ni", "Ni", "Ni", "Ni", "Ni", "Ni", "Ni", "Zn", "Zn", "Zn", "Zn", "Zn", "Zn", "Zn", "Zn", "Ni", "Ni", "Ni", "Ni", "Ni", "Ni", "Ni", "Ni", "Zn", "Zn", "Zn", "Zn", "Zn", "Zn", "Zn", "Zn"], "cartesian_positions_angstrom": [[-9.07, -2.243, -14.37], [-6.32, 3.085, -14.364], [-9.069, 0.442, -14.364], [-6.321, 0.442, -14.358], [-3.628, 3.09, -14.343], [-0.99, 0.427, -14.35], [-3.629, 0.437, -14.343], [-0.989, 3.1, -14.347], [-7.697, -0.907, -12.876], [-4.963, -0.903, -12.788], [-10.425, -0.904, -12.79], [-7.698, 1.772, -12.784], [-10.4, 1.769, -12.76], [-4.988, 1.769, -12.757], [-2.304, 4.429, -12.705], [-2.313, 1.763, -12.703], [-6.401, 0.377, -11.166], [-8.989, 0.376, -11.162], [-6.397, 3.159, -11.131], [-8.99, -2.17, -11.129], [-0.89, 3.1, -10.959], [-3.729, 0.437, -10.958], [-0.908, 0.427, -10.953], [-3.71, 3.091, -10.953], [-7.692, -0.87, -9.785], [-5.477, 1.746, -9.763], [-9.909, 1.747, -9.76], [-10.401, -0.907, -9.73], [-4.984, -0.907, -9.73], [-2.479, 1.749, -9.708], [-2.137, 4.413, -9.708], [-9.323, 1.76, -7.913], [-6.061, 1.76, -7.914], [-7.693, -0.876, -7.89], [-1.635, 4.432, -7.843], [-2.98, 1.766, -7.843], [-10.718, -0.892, -7.849], [-4.668, -0.892, -7.849], [-7.692, 2.643, -7.353], [-4.564, 2.665, -7.232], [-0.053, 0.001, -7.23], [-9.22, 0.004, -7.219], [-6.165, 0.004, -7.22], [-1.498, 2.672, -7.2], [-3.12, 0.006, -7.2], [-9.224, 0.002, -5.341], [-6.161, 0.001, -5.341], [-7.692, 2.654, -5.415], [-3.094, 0.002, -5.325], [-4.601, 2.664, -5.346], [-0.016, 0.0, -5.345], [-1.523, 2.667, -5.325], [0.006, 1.776, -4.707], [-7.692, -0.899, -4.726], [-9.228, 1.779, -4.728], [-4.623, -0.889, -4.707], [-6.156, 1.779, -4.728], [-1.545, 4.443, -4.706], [-3.071, 1.778, -4.706], [0.0, 1.776, -2.831], [-7.692, -0.888, -2.831], [-9.23, 1.776, -2.831], [-4.615, -0.888, -2.831], [-6.153, 1.776, -2.831], [-1.538, 4.441, -2.831], [-3.077, 1.776, -2.831], [-1.538, 0.888, -2.204], [-9.23, -1.776, -2.204], [0.0, 3.553, -2.204], [-6.153, 3.553, -2.204], [-7.692, 0.888, -2.204], [-3.077, 3.553, -2.204], [-4.615, 0.888, -2.204], [-1.538, 0.888, -0.317], [-9.23, -1.776, -0.317], [0.0, 3.553, -0.317], [-6.153, 3.553, -0.317], [-7.692, 0.888, -0.317], [-3.077, 3.553, -0.317], [-4.615, 0.888, -0.317], [-9.23, 0.0, 0.314], [-6.153, 0.0, 0.314], [-7.692, 2.664, 0.314], [-3.077, 0.0, 0.314], [-4.615, 2.664, 0.314], [0.0, 0.0, 0.314], [-1.538, 2.664, 0.314], [-9.23, 0.0, 2.206], [-6.153, 0.0, 2.206], [-7.692, 2.664, 2.206], [-3.077, 0.0, 2.206], [-4.615, 2.664, 2.206], [0.0, 0.0, 2.206], [-1.538, 2.664, 2.206], [-1.538, 0.888, 2.831], [-9.23, -1.776, 2.831], [0.0, 3.553, 2.831], [-6.153, 3.553, 2.831], [-7.692, 0.888, 2.831], [-3.077, 3.553, 2.831], [-4.615, 0.888, 2.831], [-1.542, 0.889, 4.72], [-9.23, -1.776, 4.717], [0.001, 3.553, 4.723], [-6.15, 3.554, 4.72], [-7.692, 0.889, 4.723], [-3.074, 3.553, 4.722], [-4.618, 0.888, 4.723], [-0.002, 1.773, 5.344], [-7.691, -0.892, 5.344], [-9.23, 1.78, 5.348], [-4.61, -0.889, 5.349], [-6.156, 1.78, 5.348], [-1.536, 4.444, 5.348], [-3.082, 1.776, 5.349], [-7.689, -0.894, 7.233], [-0.004, 1.771, 7.234], [-9.23, 1.783, 7.242], [-6.16, 1.785, 7.243], [-1.532, 4.45, 7.243], [-4.605, -0.888, 7.244], [-3.088, 1.778, 7.244], [-9.231, 0.002, 7.839], [-6.15, 0.004, 7.842], [-1.545, 2.669, 7.845], [-3.067, 0.005, 7.876], [-4.626, 2.669, 7.881], [-10.763, 2.665, 7.885], [-7.697, 2.665, 7.887], [-9.232, -0.007, 9.718], [-6.155, -0.003, 9.724], [-1.545, 2.663, 9.729], [-4.635, 2.664, 9.8], [-3.064, 0.002, 9.793], [-10.762, 2.652, 9.804], [-7.703, 2.651, 9.808], [-0.004, 1.804, 10.382], [-7.692, -0.861, 10.383], [-4.616, -0.86, 10.404], [-3.081, 1.798, 10.414], [-1.524, 4.403, 10.441], [-6.174, 1.73, 10.448], [-9.231, 1.717, 10.464], [-7.744, 2.754, 12.008], [-10.681, -2.569, 12.008], [-4.938, 2.815, 12.067], [-2.65, 0.185, 12.123], [-2.367, 2.883, 12.303], [-5.227, 0.206, 12.324], [-10.543, 0.189, 12.37], [-7.845, 0.184, 12.381], [-9.201, -1.24, 13.758], [-6.486, -1.226, 13.798], [-1.13, 1.451, 13.81], [-9.2, 1.583, 13.829], [-3.814, 4.177, 13.856], [-3.8, 1.53, 13.865], [-6.487, 1.579, 13.863], [-1.129, 4.242, 13.872], [-7.863, 0.165, 15.378], [-10.529, 0.167, 15.39], [-5.171, 0.177, 15.433], [-2.438, 2.844, 15.448], [-7.858, 2.863, 15.454], [-10.536, -2.465, 15.465], [-2.472, 0.19, 15.477], [-5.142, 2.856, 15.476], [-1.106, 1.523, 17.063], [-3.806, 1.516, 17.056], [-6.516, 1.509, 17.026], [-9.196, 1.505, 17.03], [-1.102, 4.175, 17.051], [-3.802, 4.182, 17.056], [-6.514, -1.14, 17.037], [-9.196, -1.137, 17.048], [-2.46, 2.85, 18.666], [-5.167, 2.846, 18.64], [-7.847, 2.842, 18.642], [-10.528, -2.487, 18.666], [-2.458, 0.18, 18.667], [-5.165, 0.184, 18.639], [-7.846, 0.187, 18.644], [-10.53, 0.188, 18.669], [-1.112, 1.514, 20.265], [-3.831, 1.514, 20.249], [-6.503, 1.515, 20.251], [-9.17, 1.516, 20.268], [-1.113, 4.181, 20.276], [-3.83, 4.181, 20.256], [-6.501, -1.149, 20.248], [-9.168, -1.15, 20.256]]}, "structure_relaxed_in_r2scan": {"lattice_angstrom": [[0.0, 5.329, 0.0], [-10.768, -2.664, 0.0], [-4.194, -2.908, 36.295]], "species": ["Ni", "Ni", "Ni", "Ni", "Ni", "Ni", "Ni", "Ni", "Zn", "Zn", "Zn", "Zn", "Zn", "Zn", "Zn", "Zn", "Ni", "Ni", "Ni", "Ni", "Ni", "Ni", "Ni", "Ni", "Si", "Si", "Si", "Si", "Si", "Si", "Si", "C", "C", "C", "C", "C", "C", "C", "Si", "Si", "Si", "Si", "Si", "Si", "Si", "C", "C", "C", "C", "C", "C", "C", "Si", "Si", "Si", "Si", "Si", "Si", "Si", "C", "C", "C", "C", "C", "C", "C", "Si", "Si", "Si", "Si", "Si", "Si", "Si", "C", "C", "C", "C", "C", "C", "C", "Si", "Si", "Si", "Si", "Si", "Si", "Si", "C", "C", "C", "C", "C", "C", "C", "Si", "Si", "Si", "Si", "Si", "Si", "Si", "C", "C", "C", "C", "C", "C", "C", "Si", "Si", "Si", "Si", "Si", "Si", "Si", "C", "C", "C", "C", "C", "C", "C", "Si", "Si", "Si", "Si", "Si", "Si", "Si", "C", "C", "C", "C", "C", "C", "C", "Si", "Si", "Si", "Si", "Si", "Si", "Si", "Ni", "Ni", "Ni", "Ni", "Ni", "Ni", "Ni", "Ni", "Zn", "Zn", "Zn", "Zn", "Zn", "Zn", "Zn", "Zn", "Ni", "Ni", "Ni", "Ni", "Ni", "Ni", "Ni", "Ni", "Zn", "Zn", "Zn", "Zn", "Zn", "Zn", "Zn", "Zn", "Ni", "Ni", "Ni", "Ni", "Ni", "Ni", "Ni", "Ni", "Zn", "Zn", "Zn", "Zn", "Zn", "Zn", "Zn", "Zn"], "cartesian_positions_angstrom": [[-9.075, -2.25, -14.41], [-6.314, 3.079, -14.399], [-9.074, 0.438, -14.405], [-6.312, 0.438, -14.401], [-3.617, 3.087, -14.384], [-0.995, 0.423, -14.4], [-3.617, 0.427, -14.393], [-0.996, 3.093, -14.391], [-7.697, -0.909, -12.915], [-4.956, -0.909, -12.81], [-10.429, -0.91, -12.813], [-7.696, 1.764, -12.809], [-10.404, 1.761, -12.785], [-4.981, 1.761, -12.782], [-2.297, 4.423, -12.719], [-2.312, 1.754, -12.718], [-6.409, 0.364, -11.16], [-8.983, 0.364, -11.154], [-6.409, 3.162, -11.124], [-8.972, -2.169, -11.126], [-0.883, 3.09, -10.947], [-3.738, 0.429, -10.946], [-0.875, 0.408, -10.938], [-3.736, 3.075, -10.939], [-7.693, -0.867, -9.774], [-5.485, 1.741, -9.763], [-9.901, 1.745, -9.76], [-10.404, -0.909, -9.718], [-4.98, -0.91, -9.718], [-2.482, 1.743, -9.712], [-2.133, 4.409, -9.711], [-9.324, 1.766, -7.912], [-6.061, 1.763, -7.913], [-7.693, -0.864, -7.889], [-1.638, 4.431, -7.843], [-2.979, 1.767, -7.843], [-10.718, -0.889, -7.841], [-4.666, -0.89, -7.841], [-7.692, 2.654, -7.359], [-4.564, 2.669, -7.231], [-0.054, 0.005, -7.231], [-9.225, 0.007, -7.222], [-6.16, 0.005, -7.222], [-1.503, 2.672, -7.201], [-3.114, 0.008, -7.201], [-9.223, 0.004, -5.336], [-6.162, 0.003, -5.336], [-7.692, 2.655, -5.409], [-3.095, 0.006, -5.319], [-4.599, 2.666, -5.34], [-0.018, 0.002, -5.34], [-1.522, 2.67, -5.319], [0.006, 1.778, -4.711], [-7.692, -0.896, -4.73], [-9.229, 1.78, -4.731], [-4.621, -0.886, -4.711], [-6.156, 1.779, -4.731], [-1.546, 4.445, -4.708], [-3.071, 1.78, -4.708], [0.0, 1.776, -2.831], [-7.692, -0.888, -2.831], [-9.23, 1.776, -2.831], [-4.615, -0.888, -2.831], [-6.153, 1.776, -2.831], [-1.538, 4.441, -2.831], [-3.077, 1.776, -2.831], [-1.538, 0.888, -2.204], [-9.23, -1.776, -2.204], [0.0, 3.553, -2.204], [-6.153, 3.553, -2.204], [-7.692, 0.888, -2.204], [-3.077, 3.553, -2.204], [-4.615, 0.888, -2.204], [-1.538, 0.888, -0.317], [-9.23, -1.776, -0.317], [0.0, 3.553, -0.317], [-6.153, 3.553, -0.317], [-7.692, 0.888, -0.317], [-3.077, 3.553, -0.317], [-4.615, 0.888, -0.317], [-9.23, 0.0, 0.314], [-6.153, 0.0, 0.314], [-7.692, 2.664, 0.314], [-3.077, 0.0, 0.314], [-4.615, 2.664, 0.314], [0.0, 0.0, 0.314], [-1.538, 2.664, 0.314], [-9.23, 0.0, 2.206], [-6.153, 0.0, 2.206], [-7.692, 2.664, 2.206], [-3.077, 0.0, 2.206], [-4.615, 2.664, 2.206], [0.0, 0.0, 2.206], [-1.538, 2.664, 2.206], [-1.538, 0.888, 2.831], [-9.23, -1.776, 2.831], [0.0, 3.553, 2.831], [-6.153, 3.553, 2.831], [-7.692, 0.888, 2.831], [-3.077, 3.553, 2.831], [-4.615, 0.888, 2.831], [-1.542, 0.89, 4.714], [-9.23, -1.775, 4.71], [0.001, 3.554, 4.718], [-6.149, 3.554, 4.714], [-7.691, 0.889, 4.718], [-3.074, 3.553, 4.717], [-4.617, 0.888, 4.718], [-0.001, 1.773, 5.34], [-7.69, -0.892, 5.34], [-9.229, 1.783, 5.346], [-4.61, -0.889, 5.348], [-6.155, 1.782, 5.348], [-1.536, 4.446, 5.347], [-3.082, 1.777, 5.348], [-7.689, -0.895, 7.219], [-0.001, 1.77, 7.218], [-9.228, 1.786, 7.232], [-6.158, 1.786, 7.236], [-1.53, 4.45, 7.233], [-4.606, -0.889, 7.235], [-3.085, 1.778, 7.235], [-9.229, 0.003, 7.831], [-6.15, 0.004, 7.84], [-1.54, 2.669, 7.841], [-3.066, 0.004, 7.875], [-4.624, 2.667, 7.883], [-10.761, 2.666, 7.887], [-7.696, 2.665, 7.888], [-9.227, -0.017, 9.69], [-6.157, -0.012, 9.705], [-1.531, 2.654, 9.708], [-4.619, 2.657, 9.791], [-3.069, -0.007, 9.776], [-10.762, 2.65, 9.794], [-7.695, 2.65, 9.796], [0.006, 1.811, 10.382], [-7.694, -0.854, 10.381], [-4.623, -0.862, 10.408], [-3.061, 1.792, 10.41], [-1.525, 4.391, 10.44], [-6.166, 1.717, 10.445], [-9.228, 1.699, 10.455], [-7.766, 2.762, 12.008], [-10.654, -2.564, 12.011], [-5.002, 2.822, 12.112], [-2.618, 0.167, 12.143], [-2.405, 2.865, 12.309], [-5.204, 0.196, 12.332], [-10.545, 0.197, 12.365], [-7.841, 0.197, 12.369], [-9.198, -1.234, 13.766], [-6.5, -1.223, 13.809], [-1.122, 1.449, 13.811], [-9.198, 1.58, 13.844], [-3.819, 4.171, 13.879], [-3.799, 1.52, 13.885], [-6.49, 1.573, 13.875], [-1.133, 4.234, 13.875], [-7.862, 0.167, 15.401], [-10.532, 0.168, 15.403], [-5.176, 0.176, 15.458], [-2.438, 2.843, 15.463], [-7.862, 2.858, 15.483], [-10.534, -2.469, 15.482], [-2.458, 0.189, 15.496], [-5.158, 2.854, 15.501], [-1.105, 1.522, 17.074], [-3.807, 1.515, 17.066], [-6.522, 1.507, 17.052], [-9.203, 1.501, 17.052], [-1.099, 4.172, 17.068], [-3.796, 4.18, 17.064], [-6.516, -1.143, 17.056], [-9.202, -1.137, 17.06], [-2.461, 2.848, 18.667], [-5.164, 2.849, 18.644], [-7.859, 2.847, 18.652], [-10.532, -2.482, 18.677], [-2.453, 0.181, 18.667], [-5.158, 0.18, 18.64], [-7.854, 0.182, 18.652], [-10.536, 0.182, 18.676], [-1.118, 1.516, 20.289], [-3.833, 1.513, 20.262], [-6.505, 1.512, 20.255], [-9.177, 1.512, 20.283], [-1.116, 4.179, 20.294], [-3.827, 4.181, 20.27], [-6.501, -1.148, 20.258], [-9.172, -1.147, 20.279]]}}, {"contact_face": "(001)", "contact_strains_percent": [-0.9, -4.7], "area_angstrom2": 41.0, "formula": "C40Ni30Si45Zn24", "electron_barrier_eV": 1.24, "hole_barrier_eV": 1.67, "interface_energy_J_per_m2": 1.34, "rough_electron_barrier_at_the_opposite_face_eV": 0.85, "k_mesh": [6, 4, 1], "largest_force_eV_per_angstrom": 0.092, "relaxation_settled": true, "thickest_mixed_layer_angstrom": 0.0, "contact_atoms": 54, "contact_atoms_over_3.6_angstrom_from_the_semiconductors": 34, "structure_from_the_learned_potential": {"lattice_angstrom": [[0.0, 5.329, 0.0], [-7.692, -2.664, 0.0], [-2.592, -2.9, 36.779]], "species": ["Zn", "Zn", "Zn", "Zn", "Zn", "Zn", "Ni", "Ni", "Ni", "Ni", "Ni", "Ni", "Si", "Si", "Si", "Si", "Si", "C", "C", "C", "C", "C", "Si", "Si", "Si", "Si", "Si", "C", "C", "C", "C", "C", "Si", "Si", "Si", "Si", "Si", "C", "C", "C", "C", "C", "Si", "Si", "Si", "Si", "Si", "C", "C", "C", "C", "C", "Si", "Si", "Si", "Si", "Si", "C", "C", "C", "C", "C", "Si", "Si", "Si", "Si", "Si", "C", "C", "C", "C", "C", "Si", "Si", "Si", "Si", "Si", "C", "C", "C", "C", "C", "Si", "Si", "Si", "Si", "Si", "C", "C", "C", "C", "C", "Si", "Si", "Si", "Si", "Si", "Ni", "Ni", "Ni", "Ni", "Ni", "Ni", "Zn", "Zn", "Zn", "Zn", "Zn", "Zn", "Ni", "Ni", "Ni", "Ni", "Ni", "Ni", "Zn", "Zn", "Zn", "Zn", "Zn", "Zn", "Ni", "Ni", "Ni", "Ni", "Ni", "Ni", "Zn", "Zn", "Zn", "Zn", "Zn", "Zn", "Ni", "Ni", "Ni", "Ni", "Ni", "Ni"], "cartesian_positions_angstrom": [[-3.08, 1.762, -12.928], [-0.491, 1.766, -12.877], [-5.67, 1.765, -12.876], [-0.511, 4.436, -12.849], [-5.649, -0.892, -12.849], [-3.081, -0.889, -12.846], [-1.821, 3.05, -11.164], [-4.339, 3.049, -11.161], [-1.815, 0.492, -11.13], [-4.342, 0.492, -11.128], [-6.932, 0.436, -11.002], [-6.917, -2.23, -11.002], [-3.077, 1.796, -9.759], [-0.911, 4.414, -9.753], [-5.243, -0.915, -9.75], [-5.742, 1.758, -9.717], [-0.415, 1.759, -9.716], [-1.462, 4.428, -7.901], [-4.692, -0.901, -7.899], [-3.077, 1.792, -7.869], [-6.098, 1.773, -7.844], [-0.058, 1.773, -7.844], [-3.077, -0.016, -7.334], [-6.186, 0.004, -7.216], [-7.661, 2.668, -7.216], [-4.604, 2.672, -7.206], [-1.551, 2.673, -7.205], [-6.164, 0.001, -5.337], [-3.078, -0.01, -5.403], [-4.61, 2.668, -5.333], [0.008, 0.0, -5.337], [-1.546, 2.667, -5.332], [-0.004, 1.777, -4.705], [-4.612, -0.885, -4.72], [-6.15, 1.777, -4.705], [-1.543, 4.444, -4.72], [-3.078, 1.767, -4.719], [0.0, 1.776, -2.831], [-4.615, -0.888, -2.831], [-6.153, 1.776, -2.831], [-1.538, 4.441, -2.831], [-3.077, 1.776, -2.831], [-1.538, 0.888, -2.204], [-6.153, -1.776, -2.204], [0.0, 3.553, -2.204], [-3.077, 3.553, -2.204], [-4.615, 0.888, -2.204], [-1.538, 0.888, -0.317], [-6.153, -1.776, -0.317], [0.0, 3.553, -0.317], [-3.077, 3.553, -0.317], [-4.615, 0.888, -0.317], [-6.153, 0.0, 0.314], [-3.077, 0.0, 0.314], [-4.615, 2.664, 0.314], [0.0, 0.0, 0.314], [-1.538, 2.664, 0.314], [-6.153, 0.0, 2.206], [-3.077, 0.0, 2.206], [-4.615, 2.664, 2.206], [0.0, 0.0, 2.206], [-1.538, 2.664, 2.206], [-1.538, 0.888, 2.831], [-6.153, -1.776, 2.831], [0.0, 3.553, 2.831], [-3.077, 3.553, 2.831], [-4.615, 0.888, 2.831], [-1.54, 0.889, 4.722], [-6.155, -1.775, 4.72], [0.002, 3.554, 4.72], [-3.076, 3.554, 4.719], [-4.614, 0.889, 4.722], [-0.004, 1.778, 5.347], [-4.617, -0.89, 5.346], [-6.151, 1.779, 5.347], [-1.536, 4.439, 5.347], [-3.077, 1.781, 5.348], [-4.621, -0.892, 7.238], [-6.147, 1.78, 7.239], [-0.009, 1.78, 7.239], [-3.078, 1.784, 7.24], [-1.533, 4.437, 7.239], [-3.077, 0.003, 7.84], [-6.162, 0.004, 7.856], [-7.685, 2.668, 7.86], [-4.613, 2.665, 7.882], [-1.544, 2.665, 7.882], [-3.079, -0.005, 9.722], [-6.165, -0.0, 9.753], [-7.684, 2.664, 9.761], [-4.614, 2.655, 9.802], [-1.549, 2.656, 9.802], [-4.618, -0.861, 10.39], [-1.539, 4.468, 10.393], [-0.003, 1.768, 10.436], [-6.154, 1.761, 10.44], [-3.081, 1.725, 10.452], [-4.468, 2.781, 12.052], [-1.73, 2.788, 12.06], [-7.05, -2.435, 12.263], [-6.866, 0.233, 12.286], [-1.86, 0.197, 12.376], [-4.371, 0.194, 12.383], [-3.11, 4.108, 13.878], [-5.67, -1.172, 13.917], [-0.552, 4.166, 13.922], [-3.11, 1.595, 13.939], [-0.55, 1.572, 13.954], [-5.67, 1.579, 13.955], [-6.94, 0.203, 15.596], [-1.828, 2.876, 15.626], [-4.39, 2.877, 15.625], [-6.97, 2.868, 15.6], [-1.842, 0.19, 15.564], [-4.38, 0.188, 15.561], [-5.674, -1.125, 17.26], [-0.549, 1.531, 17.256], [-3.111, 1.524, 17.258], [-5.67, 1.53, 17.256], [-0.544, 4.204, 17.262], [-3.11, 4.208, 17.268], [-6.953, 0.2, 18.925], [-1.827, 2.863, 18.921], [-4.393, 2.865, 18.924], [-6.952, 2.867, 18.926], [-1.826, 0.202, 18.929], [-4.394, 0.201, 18.931], [-5.672, -1.13, 20.605], [-0.542, 1.535, 20.592], [-3.107, 1.534, 20.588], [-5.673, 1.533, 20.598], [-0.546, 4.197, 20.587], [-3.11, 4.197, 20.591], [-6.962, 0.21, 22.268], [-1.825, 2.864, 22.255], [-4.381, 2.854, 22.262], [-6.963, 2.854, 22.262], [-1.826, 0.199, 22.255], [-4.381, 0.21, 22.267]]}, "structure_relaxed_in_r2scan": {"lattice_angstrom": [[0.0, 5.329, 0.0], [-7.692, -2.664, 0.0], [-2.591, -2.897, 36.865]], "species": ["Zn", "Zn", "Zn", "Zn", "Zn", "Zn", "Ni", "Ni", "Ni", "Ni", "Ni", "Ni", "Si", "Si", "Si", "Si", "Si", "C", "C", "C", "C", "C", "Si", "Si", "Si", "Si", "Si", "C", "C", "C", "C", "C", "Si", "Si", "Si", "Si", "Si", "C", "C", "C", "C", "C", "Si", "Si", "Si", "Si", "Si", "C", "C", "C", "C", "C", "Si", "Si", "Si", "Si", "Si", "C", "C", "C", "C", "C", "Si", "Si", "Si", "Si", "Si", "C", "C", "C", "C", "C", "Si", "Si", "Si", "Si", "Si", "C", "C", "C", "C", "C", "Si", "Si", "Si", "Si", "Si", "C", "C", "C", "C", "C", "Si", "Si", "Si", "Si", "Si", "Ni", "Ni", "Ni", "Ni", "Ni", "Ni", "Zn", "Zn", "Zn", "Zn", "Zn", "Zn", "Ni", "Ni", "Ni", "Ni", "Ni", "Ni", "Zn", "Zn", "Zn", "Zn", "Zn", "Zn", "Ni", "Ni", "Ni", "Ni", "Ni", "Ni", "Zn", "Zn", "Zn", "Zn", "Zn", "Zn", "Ni", "Ni", "Ni", "Ni", "Ni", "Ni"], "cartesian_positions_angstrom": [[-3.078, 1.758, -12.983], [-0.488, 1.758, -12.911], [-5.673, 1.761, -12.91], [-0.512, 4.433, -12.886], [-5.649, -0.902, -12.883], [-3.08, -0.896, -12.886], [-1.827, 3.037, -11.162], [-4.337, 3.036, -11.163], [-1.825, 0.495, -11.131], [-4.326, 0.493, -11.131], [-6.922, 0.424, -10.99], [-6.928, -2.241, -10.987], [-3.079, 1.802, -9.748], [-0.922, 4.409, -9.754], [-5.235, -0.918, -9.754], [-5.736, 1.754, -9.709], [-0.42, 1.759, -9.707], [-1.462, 4.43, -7.902], [-4.693, -0.899, -7.902], [-3.078, 1.799, -7.865], [-6.099, 1.774, -7.838], [-0.056, 1.774, -7.837], [-3.078, -0.009, -7.341], [-6.182, 0.006, -7.217], [-7.664, 2.671, -7.218], [-4.608, 2.673, -7.207], [-1.547, 2.673, -7.208], [-6.163, 0.002, -5.332], [-3.077, -0.009, -5.398], [-4.609, 2.669, -5.327], [0.009, 0.002, -5.332], [-1.545, 2.67, -5.327], [-0.003, 1.779, -4.71], [-4.611, -0.885, -4.724], [-6.151, 1.779, -4.71], [-1.543, 4.444, -4.723], [-3.077, 1.769, -4.724], [0.0, 1.776, -2.831], [-4.615, -0.888, -2.831], [-6.153, 1.776, -2.831], [-1.538, 4.441, -2.831], [-3.077, 1.776, -2.831], [-1.538, 0.888, -2.204], [-6.153, -1.776, -2.204], [0.0, 3.553, -2.204], [-3.077, 3.553, -2.204], [-4.615, 0.888, -2.204], [-1.538, 0.888, -0.317], [-6.153, -1.776, -0.317], [0.0, 3.553, -0.317], [-3.077, 3.553, -0.317], [-4.615, 0.888, -0.317], [-6.153, 0.0, 0.314], [-3.077, 0.0, 0.314], [-4.615, 2.664, 0.314], [0.0, 0.0, 0.314], [-1.538, 2.664, 0.314], [-6.153, 0.0, 2.206], [-3.077, 0.0, 2.206], [-4.615, 2.664, 2.206], [0.0, 0.0, 2.206], [-1.538, 2.664, 2.206], [-1.538, 0.888, 2.831], [-6.153, -1.776, 2.831], [0.0, 3.553, 2.831], [-3.077, 3.553, 2.831], [-4.615, 0.888, 2.831], [-1.54, 0.889, 4.718], [-6.156, -1.775, 4.715], [0.002, 3.554, 4.716], [-3.077, 3.555, 4.714], [-4.614, 0.889, 4.718], [-0.004, 1.779, 5.347], [-4.618, -0.89, 5.345], [-6.151, 1.78, 5.347], [-1.536, 4.439, 5.346], [-3.077, 1.783, 5.347], [-4.62, -0.89, 7.228], [-6.147, 1.784, 7.233], [-0.008, 1.782, 7.233], [-3.078, 1.788, 7.233], [-1.534, 4.44, 7.23], [-3.078, 0.007, 7.839], [-6.16, 0.007, 7.855], [-7.686, 2.67, 7.862], [-4.611, 2.668, 7.887], [-1.544, 2.668, 7.886], [-3.079, -0.008, 9.7], [-6.158, -0.004, 9.733], [-7.691, 2.66, 9.749], [-4.614, 2.656, 9.796], [-1.542, 2.657, 9.794], [-4.615, -0.85, 10.396], [-1.547, 4.477, 10.4], [0.004, 1.767, 10.429], [-6.157, 1.755, 10.434], [-3.078, 1.713, 10.454], [-4.468, 2.779, 12.046], [-1.738, 2.788, 12.061], [-7.047, -2.456, 12.242], [-6.861, 0.207, 12.27], [-1.856, 0.205, 12.377], [-4.368, 0.2, 12.382], [-3.108, 4.102, 13.875], [-5.662, -1.186, 13.916], [-0.554, 4.154, 13.918], [-3.108, 1.594, 13.946], [-0.541, 1.563, 13.956], [-5.677, 1.571, 13.956], [-6.944, 0.197, 15.599], [-1.828, 2.871, 15.631], [-4.386, 2.871, 15.632], [-6.967, 2.862, 15.605], [-1.839, 0.184, 15.562], [-4.378, 0.185, 15.556], [-5.675, -1.13, 17.263], [-0.549, 1.526, 17.266], [-3.108, 1.52, 17.268], [-5.666, 1.524, 17.257], [-0.542, 4.198, 17.265], [-3.11, 4.204, 17.274], [-6.95, 0.201, 18.924], [-1.826, 2.864, 18.927], [-4.396, 2.861, 18.927], [-6.947, 2.859, 18.926], [-1.824, 0.196, 18.93], [-4.397, 0.198, 18.929], [-5.672, -1.132, 20.61], [-0.538, 1.53, 20.589], [-3.105, 1.528, 20.583], [-5.673, 1.527, 20.603], [-0.546, 4.194, 20.586], [-3.113, 4.197, 20.592], [-6.966, 0.211, 22.285], [-1.826, 2.861, 22.261], [-4.378, 2.849, 22.273], [-6.968, 2.848, 22.28], [-1.824, 0.198, 22.272], [-4.375, 0.212, 22.287]]}}, {"contact_face": "(100)", "contact_strains_percent": [-0.9, -3.8], "area_angstrom2": 32.8, "formula": "C32Ni19Si36Zn16", "electron_barrier_eV": 0.93, "hole_barrier_eV": 1.98, "interface_energy_J_per_m2": 1.47, "rough_electron_barrier_at_the_opposite_face_eV": 0.98, "k_mesh": [6, 6, 1], "largest_force_eV_per_angstrom": 0.049, "relaxation_settled": true, "thickest_mixed_layer_angstrom": 0.0, "contact_atoms": 35, "contact_atoms_over_3.6_angstrom_from_the_semiconductors": 20, "structure_from_the_learned_potential": {"lattice_angstrom": [[6.153, 0.0, 0.0], [-3.077, 5.329, 0.0], [0.779, 2.421, 34.189]], "species": ["Ni", "Ni", "Ni", "Ni", "Zn", "Zn", "Zn", "Zn", "Ni", "Ni", "Ni", "Ni", "Si", "Si", "Si", "Si", "C", "C", "C", "C", "Si", "Si", "Si", "Si", "C", "C", "C", "C", "Si", "Si", "Si", "Si", "C", "C", "C", "C", "Si", "Si", "Si", "Si", "C", "C", "C", "C", "Si", "Si", "Si", "Si", "C", "C", "C", "C", "Si", "Si", "Si", "Si", "C", "C", "C", "C", "Si", "Si", "Si", "Si", "C", "C", "C", "C", "Si", "Si", "Si", "Si", "C", "C", "C", "C", "Si", "Si", "Si", "Si", "Ni", "Ni", "Ni", "Zn", "Zn", "Zn", "Zn", "Ni", "Ni", "Ni", "Ni", "Zn", "Zn", "Zn", "Zn", "Ni", "Ni", "Ni", "Ni", "Zn", "Zn", "Zn", "Zn"], "cartesian_positions_angstrom": [[3.842, 3.087, -13.897], [3.843, 0.421, -13.895], [0.766, 3.087, -13.892], [0.766, 0.424, -13.895], [2.307, 1.755, -12.512], [-0.774, 4.419, -12.511], [2.306, 4.421, -12.51], [-0.772, 1.755, -12.51], [3.831, 3.091, -10.947], [3.85, 0.423, -10.947], [0.76, 3.088, -10.947], [0.783, 0.427, -10.946], [-0.581, 1.744, -9.749], [2.116, 4.411, -9.748], [-0.96, 4.407, -9.748], [2.496, 1.744, -9.747], [-0.11, 1.764, -7.87], [1.647, 4.428, -7.87], [-1.429, 4.428, -7.87], [2.967, 1.764, -7.87], [3.144, -0.0, -7.238], [-3.009, 5.329, -7.238], [1.469, 2.664, -7.238], [4.545, 2.664, -7.237], [0.027, 0.0, -5.348], [4.586, 2.665, -5.347], [3.104, 0.0, -5.348], [1.509, 2.665, -5.347], [1.553, 4.441, -4.716], [3.06, 1.776, -4.716], [-1.523, 4.441, -4.716], [-0.016, 1.776, -4.716], [1.538, 4.441, -2.831], [3.077, 1.776, -2.831], [-1.538, 4.441, -2.831], [0.0, 1.776, -2.831], [0.0, 3.553, -2.204], [1.538, 0.888, -2.204], [3.077, 3.553, -2.204], [4.615, 0.888, -2.204], [0.0, 3.553, -0.317], [1.538, 0.888, -0.317], [3.077, 3.553, -0.317], [4.615, 0.888, -0.317], [0.0, 0.0, 0.314], [4.615, 2.664, 0.314], [3.077, 0.0, 0.314], [1.538, 2.664, 0.314], [0.0, 0.0, 2.206], [4.615, 2.664, 2.206], [3.077, 0.0, 2.206], [1.538, 2.664, 2.206], [0.0, 3.553, 2.831], [1.538, 0.888, 2.831], [3.077, 3.553, 2.831], [4.615, 0.888, 2.831], [-0.002, 3.553, 4.722], [1.538, 0.89, 4.73], [3.078, 3.553, 4.722], [4.615, 0.888, 4.724], [1.538, 4.438, 5.338], [3.079, 1.78, 5.346], [-1.539, 4.44, 5.349], [-0.003, 1.78, 5.346], [1.538, 4.433, 7.226], [3.083, 1.784, 7.246], [-0.006, 1.784, 7.246], [-1.539, 4.443, 7.254], [0.012, 5.334, 7.848], [3.063, 5.334, 7.85], [1.538, 2.661, 7.862], [-1.538, 2.668, 7.888], [0.032, 5.326, 9.747], [3.04, 5.327, 9.749], [1.534, 2.638, 9.763], [4.61, 2.66, 9.811], [-1.54, 4.495, 10.337], [1.536, 4.416, 10.391], [0.005, 1.738, 10.444], [3.067, 1.736, 10.445], [1.541, 2.698, 11.905], [-1.532, 2.879, 11.919], [1.545, 0.25, 12.263], [0.125, 4.194, 13.277], [2.962, 4.194, 13.277], [-0.126, 1.501, 13.363], [3.212, 1.504, 13.364], [1.543, 2.82, 14.721], [-1.532, 2.903, 14.724], [1.543, 0.176, 14.742], [4.62, 0.166, 14.828], [3.077, 1.522, 16.135], [0.011, 1.521, 16.135], [3.086, 4.172, 16.137], [0.002, 4.172, 16.138], [1.544, 2.845, 17.522], [-1.532, 2.844, 17.52], [4.621, 0.182, 17.534], [1.544, 0.18, 17.532], [3.084, 1.514, 18.908], [0.007, 1.514, 18.908], [3.083, 4.176, 18.908], [0.007, 4.176, 18.908]]}, "structure_relaxed_in_r2scan": {"lattice_angstrom": [[6.153, 0.0, 0.0], [-3.077, 5.329, 0.0], [0.771, 2.445, 34.217]], "species": ["Ni", "Ni", "Ni", "Ni", "Zn", "Zn", "Zn", "Zn", "Ni", "Ni", "Ni", "Ni", "Si", "Si", "Si", "Si", "C", "C", "C", "C", "Si", "Si", "Si", "Si", "C", "C", "C", "C", "Si", "Si", "Si", "Si", "C", "C", "C", "C", "Si", "Si", "Si", "Si", "C", "C", "C", "C", "Si", "Si", "Si", "Si", "C", "C", "C", "C", "Si", "Si", "Si", "Si", "C", "C", "C", "C", "Si", "Si", "Si", "Si", "C", "C", "C", "C", "Si", "Si", "Si", "Si", "C", "C", "C", "C", "Si", "Si", "Si", "Si", "Ni", "Ni", "Ni", "Zn", "Zn", "Zn", "Zn", "Ni", "Ni", "Ni", "Ni", "Zn", "Zn", "Zn", "Zn", "Ni", "Ni", "Ni", "Ni", "Zn", "Zn", "Zn", "Zn"], "cartesian_positions_angstrom": [[3.849, 3.073, -13.867], [3.848, 0.405, -13.87], [0.771, 3.072, -13.861], [0.771, 0.411, -13.863], [2.315, 1.74, -12.5], [-0.77, 4.4, -12.495], [2.309, 4.406, -12.496], [-0.77, 1.741, -12.492], [3.836, 3.074, -10.939], [3.832, 0.401, -10.941], [0.785, 3.064, -10.94], [0.779, 0.411, -10.937], [-0.57, 1.739, -9.753], [2.108, 4.408, -9.751], [-0.969, 4.394, -9.75], [2.508, 1.736, -9.747], [-0.114, 1.764, -7.874], [1.651, 4.429, -7.874], [-1.426, 4.428, -7.874], [2.964, 1.763, -7.873], [3.144, 0.0, -7.239], [-3.009, 5.33, -7.239], [1.469, 2.666, -7.24], [4.546, 2.665, -7.239], [0.029, 0.003, -5.344], [4.586, 2.667, -5.344], [3.105, 0.003, -5.344], [1.509, 2.668, -5.345], [1.554, 4.443, -4.718], [3.061, 1.778, -4.718], [-1.523, 4.442, -4.718], [-0.016, 1.778, -4.718], [1.538, 4.441, -2.831], [3.077, 1.776, -2.831], [-1.538, 4.441, -2.831], [0.0, 1.776, -2.831], [0.0, 3.553, -2.204], [1.538, 0.888, -2.204], [3.077, 3.553, -2.204], [4.615, 0.888, -2.204], [0.0, 3.553, -0.317], [1.538, 0.888, -0.317], [3.077, 3.553, -0.317], [4.615, 0.888, -0.317], [0.0, 0.0, 0.314], [4.615, 2.664, 0.314], [3.077, 0.0, 0.314], [1.538, 2.664, 0.314], [0.0, 0.0, 2.206], [4.615, 2.664, 2.206], [3.077, 0.0, 2.206], [1.538, 2.664, 2.206], [0.0, 3.553, 2.831], [1.538, 0.888, 2.831], [3.077, 3.553, 2.831], [4.615, 0.888, 2.831], [-0.003, 3.552, 4.716], [1.538, 0.89, 4.728], [3.079, 3.552, 4.715], [4.615, 0.888, 4.72], [1.538, 4.435, 5.333], [3.08, 1.78, 5.348], [-1.538, 4.438, 5.35], [-0.004, 1.781, 5.348], [1.538, 4.426, 7.211], [3.084, 1.782, 7.241], [-0.007, 1.782, 7.242], [-1.539, 4.441, 7.246], [0.016, 5.329, 7.845], [3.06, 5.329, 7.845], [1.539, 2.655, 7.864], [-1.538, 2.667, 7.9], [0.038, 5.31, 9.724], [3.036, 5.311, 9.724], [1.539, 2.615, 9.753], [4.614, 2.657, 9.818], [-1.54, 4.509, 10.352], [1.537, 4.401, 10.373], [0.01, 1.712, 10.446], [3.067, 1.71, 10.447], [1.542, 2.721, 11.899], [-1.531, 2.871, 11.92], [1.546, 0.269, 12.264], [0.129, 4.201, 13.268], [2.959, 4.2, 13.268], [-0.123, 1.514, 13.369], [3.212, 1.515, 13.369], [1.544, 2.835, 14.737], [-1.534, 2.91, 14.747], [1.544, 0.176, 14.754], [4.622, 0.172, 14.838], [3.075, 1.519, 16.151], [0.01, 1.52, 16.15], [3.08, 4.187, 16.165], [0.009, 4.188, 16.164], [1.542, 2.848, 17.551], [-1.532, 2.851, 17.54], [4.619, 0.195, 17.586], [1.543, 0.188, 17.574], [3.081, 1.525, 18.948], [0.007, 1.524, 18.947], [3.08, 4.181, 18.944], [0.002, 4.181, 18.946]]}}, {"contact_face": "(001)", "contact_strains_percent": [2.8, -5.5], "area_angstrom2": 49.2, "formula": "C48Ni35Si54Zn28", "electron_barrier_eV": 1.24, "hole_barrier_eV": 1.67, "interface_energy_J_per_m2": 1.31, "rough_electron_barrier_at_the_opposite_face_eV": 0.9, "k_mesh": [4, 4, 1], "largest_force_eV_per_angstrom": 0.103, "relaxation_settled": true, "thickest_mixed_layer_angstrom": 0.0, "contact_atoms": 63, "contact_atoms_over_3.6_angstrom_from_the_semiconductors": 39, "structure_from_the_learned_potential": {"lattice_angstrom": [[-6.153, 0.0, 0.0], [1.538, -7.993, 0.0], [1.384, -1.872, 36.593]], "species": ["Ni", "Ni", "Ni", "Ni", "Ni", "Ni", "Ni", "Zn", "Zn", "Zn", "Zn", "Zn", "Zn", "Zn", "Ni", "Ni", "Ni", "Ni", "Ni", "Ni", "Ni", "Si", "Si", "Si", "Si", "Si", "Si", "C", "C", "C", "C", "C", "C", "Si", "Si", "Si", "Si", "Si", "Si", "C", "C", "C", "C", "C", "C", "Si", "Si", "Si", "Si", "Si", "Si", "C", "C", "C", "C", "C", "C", "Si", "Si", "Si", "Si", "Si", "Si", "C", "C", "C", "C", "C", "C", "Si", "Si", "Si", "Si", "Si", "Si", "C", "C", "C", "C", "C", "C", "Si", "Si", "Si", "Si", "Si", "Si", "C", "C", "C", "C", "C", "C", "Si", "Si", "Si", "Si", "Si", "Si", "C", "C", "C", "C", "C", "C", "Si", "Si", "Si", "Si", "Si", "Si", "C", "C", "C", "C", "C", "C", "Si", "Si", "Si", "Si", "Si", "Si", "Ni", "Ni", "Ni", "Ni", "Ni", "Ni", "Ni", "Zn", "Zn", "Zn", "Zn", "Zn", "Zn", "Zn", "Ni", "Ni", "Ni", "Ni", "Ni", "Ni", "Ni", "Zn", "Zn", "Zn", "Zn", "Zn", "Zn", "Zn", "Ni", "Ni", "Ni", "Ni", "Ni", "Ni", "Ni", "Zn", "Zn", "Zn", "Zn", "Zn", "Zn", "Zn"], "cartesian_positions_angstrom": [[-3.95, -4.665, -14.498], [-5.292, -2.409, -14.49], [-1.547, -3.542, -14.497], [-2.628, -6.956, -14.455], [-2.861, -1.264, -14.461], [-0.23, -5.82, -14.46], [-0.461, -0.123, -14.446], [-4.495, -6.352, -12.892], [-4.739, -0.715, -12.885], [0.327, -4.083, -12.844], [-3.419, -2.997, -12.838], [-1.026, -1.857, -12.825], [-2.071, -5.228, -12.824], [-0.783, -7.539, -12.804], [-0.4, -0.069, -11.192], [-2.702, -6.995, -11.154], [-0.129, -5.812, -11.124], [-2.947, -1.283, -11.101], [-5.33, -2.361, -11.042], [-3.939, -4.705, -11.024], [-1.534, -3.563, -10.949], [-1.217, -1.442, -9.76], [-4.664, -0.691, -9.76], [-4.582, -6.408, -9.75], [-1.815, -5.642, -9.746], [0.266, -3.984, -9.712], [-3.311, -3.096, -9.713], [-1.476, -0.956, -7.907], [-1.577, -6.139, -7.901], [-4.613, -0.859, -7.874], [-4.629, -6.254, -7.857], [-3.113, -3.487, -7.849], [0.047, -3.614, -7.844], [-1.51, -7.977, -7.329], [-3.119, -5.299, -7.233], [-1.522, -2.702, -7.227], [-6.146, -0.017, -7.215], [-0.007, -5.356, -7.206], [-4.629, -2.637, -7.202], [-3.091, -5.32, -5.348], [-4.623, -2.653, -5.329], [-0.004, -5.34, -5.332], [-1.533, -2.677, -5.344], [-3.062, 0.004, -5.401], [0.001, -0.004, -5.338], [-4.618, -6.221, -4.707], [0.0, -3.557, -4.706], [-1.545, -6.221, -4.722], [-3.08, -3.549, -4.709], [-4.605, -0.878, -4.718], [-1.538, -0.892, -4.722], [-4.615, -6.217, -2.831], [0.0, -3.553, -2.831], [-1.538, -6.217, -2.831], [-3.077, -3.553, -2.831], [-4.615, -0.888, -2.831], [-1.538, -0.888, -2.831], [0.0, -7.105, -2.204], [-1.538, -4.441, -2.204], [-3.077, -7.105, -2.204], [-4.615, -4.441, -2.204], [0.0, -1.776, -2.204], [-3.077, -1.776, -2.204], [0.0, -7.105, -0.317], [-1.538, -4.441, -0.317], [-3.077, -7.105, -0.317], [-4.615, -4.441, -0.317], [0.0, -1.776, -0.317], [-3.077, -1.776, -0.317], [-3.077, -5.329, 0.314], [-4.615, -2.664, 0.314], [0.0, -5.329, 0.314], [-1.538, -2.664, 0.314], [-3.077, 0.0, 0.314], [0.0, 0.0, 0.314], [-3.077, -5.329, 2.206], [-4.615, -2.664, 2.206], [0.0, -5.329, 2.206], [-1.538, -2.664, 2.206], [-3.077, 0.0, 2.206], [0.0, 0.0, 2.206], [0.0, -7.105, 2.831], [-1.538, -4.441, 2.831], [-3.077, -7.105, 2.831], [-4.615, -4.441, 2.831], [0.0, -1.776, 2.831], [-3.077, -1.776, 2.831], [0.001, -7.108, 4.72], [-1.538, -4.44, 4.719], [-3.077, -7.102, 4.722], [-4.615, -4.441, 4.722], [0.0, -1.778, 4.722], [-3.077, -1.772, 4.722], [-4.618, -6.218, 5.348], [-0.001, -3.556, 5.348], [-1.535, -6.216, 5.346], [-3.075, -3.549, 5.343], [-4.619, -0.884, 5.346], [-1.535, -0.89, 5.352], [-3.075, -3.545, 7.231], [-4.624, -0.878, 7.238], [-4.622, -6.218, 7.242], [-1.531, -6.216, 7.237], [-0.002, -3.558, 7.243], [-1.533, -0.893, 7.25], [-3.079, -5.328, 7.838], [-4.619, -2.657, 7.849], [-3.078, -0.004, 7.852], [-1.535, -2.672, 7.874], [0.001, -5.328, 7.884], [-4.62, -7.985, 7.891], [-3.073, -5.327, 9.717], [-4.614, -2.651, 9.738], [-3.077, -0.006, 9.744], [-1.532, -2.676, 9.788], [0.006, -5.322, 9.803], [-4.617, -7.978, 9.816], [-3.103, -3.569, 10.386], [-1.563, -6.235, 10.391], [-1.557, -0.906, 10.415], [-4.605, -0.88, 10.432], [0.039, -3.534, 10.44], [-4.577, -6.168, 10.455], [-0.074, -5.363, 12.011], [-1.535, -2.944, 12.036], [1.324, -7.831, 12.042], [-2.935, -0.774, 12.27], [-5.156, -2.088, 12.304], [-2.601, -6.523, 12.384], [-3.879, -4.279, 12.387], [-0.668, -7.073, 13.817], [-1.96, -4.758, 13.834], [-0.936, -1.398, 13.851], [-4.509, -6.051, 13.887], [0.348, -3.746, 13.898], [-3.31, -2.527, 13.924], [-4.709, -0.296, 13.947], [-2.566, -6.518, 15.485], [-3.895, -4.292, 15.494], [-2.779, -0.796, 15.522], [-5.235, -2.018, 15.537], [-1.468, -3.111, 15.553], [-0.177, -5.426, 15.559], [1.125, -7.71, 15.56], [-2.04, -4.838, 17.18], [0.391, -3.708, 17.188], [-3.353, -2.554, 17.146], [-0.723, -7.118, 17.202], [-4.442, -5.98, 17.174], [-0.935, -1.415, 17.196], [-4.664, -0.262, 17.146], [-0.161, -5.41, 18.832], [-3.896, -4.259, 18.822], [-1.488, -3.123, 18.824], [1.164, -7.699, 18.823], [-2.588, -6.562, 18.828], [-5.207, -1.977, 18.813], [-2.812, -0.856, 18.822], [-2.03, -4.832, 20.458], [0.388, -3.685, 20.464], [-3.349, -2.549, 20.485], [-0.711, -7.134, 20.461], [-4.449, -5.986, 20.461], [-0.93, -1.415, 20.478], [-4.67, -0.282, 20.486]]}, "structure_relaxed_in_r2scan": {"lattice_angstrom": [[-6.153, 0.0, 0.0], [1.538, -7.993, 0.0], [1.374, -1.87, 36.623]], "species": ["Ni", "Ni", "Ni", "Ni", "Ni", "Ni", "Ni", "Zn", "Zn", "Zn", "Zn", "Zn", "Zn", "Zn", "Ni", "Ni", "Ni", "Ni", "Ni", "Ni", "Ni", "Si", "Si", "Si", "Si", "Si", "Si", "C", "C", "C", "C", "C", "C", "Si", "Si", "Si", "Si", "Si", "Si", "C", "C", "C", "C", "C", "C", "Si", "Si", "Si", "Si", "Si", "Si", "C", "C", "C", "C", "C", "C", "Si", "Si", "Si", "Si", "Si", "Si", "C", "C", "C", "C", "C", "C", "Si", "Si", "Si", "Si", "Si", "Si", "C", "C", "C", "C", "C", "C", "Si", "Si", "Si", "Si", "Si", "Si", "C", "C", "C", "C", "C", "C", "Si", "Si", "Si", "Si", "Si", "Si", "C", "C", "C", "C", "C", "C", "Si", "Si", "Si", "Si", "Si", "Si", "C", "C", "C", "C", "C", "C", "Si", "Si", "Si", "Si", "Si", "Si", "Ni", "Ni", "Ni", "Ni", "Ni", "Ni", "Ni", "Zn", "Zn", "Zn", "Zn", "Zn", "Zn", "Zn", "Ni", "Ni", "Ni", "Ni", "Ni", "Ni", "Ni", "Zn", "Zn", "Zn", "Zn", "Zn", "Zn", "Zn", "Ni", "Ni", "Ni", "Ni", "Ni", "Ni", "Ni", "Zn", "Zn", "Zn", "Zn", "Zn", "Zn", "Zn"], "cartesian_positions_angstrom": [[-3.946, -4.658, -14.53], [-5.28, -2.416, -14.524], [-1.538, -3.54, -14.53], [-2.62, -6.955, -14.477], [-2.856, -1.264, -14.485], [-0.219, -5.816, -14.484], [-0.454, -0.122, -14.469], [-4.481, -6.347, -12.91], [-4.738, -0.724, -12.905], [0.333, -4.077, -12.855], [-3.404, -3.004, -12.846], [-1.019, -1.855, -12.837], [-2.059, -5.227, -12.834], [-0.774, -7.535, -12.813], [-0.382, -0.062, -11.188], [-2.702, -7.012, -11.16], [-0.115, -5.806, -11.128], [-2.946, -1.269, -11.11], [-5.303, -2.372, -11.037], [-3.918, -4.719, -11.015], [-1.526, -3.542, -10.933], [-1.221, -1.429, -9.767], [-4.672, -0.703, -9.758], [-4.582, -6.396, -9.743], [-1.811, -5.648, -9.762], [0.264, -3.981, -9.709], [-3.31, -3.096, -9.713], [-1.481, -0.957, -7.91], [-1.582, -6.14, -7.907], [-4.622, -0.862, -7.874], [-4.631, -6.256, -7.855], [-3.119, -3.487, -7.848], [0.047, -3.614, -7.841], [-1.519, -7.979, -7.342], [-3.122, -5.301, -7.237], [-1.526, -2.701, -7.231], [-6.148, -0.017, -7.221], [-0.008, -5.354, -7.214], [-4.63, -2.638, -7.202], [-3.092, -5.318, -5.343], [-4.625, -2.649, -5.322], [-0.004, -5.337, -5.33], [-1.535, -2.674, -5.34], [-3.064, 0.008, -5.398], [-0.001, -0.001, -5.335], [-4.621, -6.22, -4.712], [-0.002, -3.556, -4.71], [-1.544, -6.219, -4.727], [-3.082, -3.548, -4.714], [-4.608, -0.877, -4.724], [-1.539, -0.888, -4.727], [-4.615, -6.217, -2.831], [0.0, -3.553, -2.831], [-1.538, -6.217, -2.831], [-3.077, -3.553, -2.831], [-4.615, -0.888, -2.831], [-1.538, -0.888, -2.831], [0.0, -7.105, -2.204], [-1.538, -4.441, -2.204], [-3.077, -7.105, -2.204], [-4.615, -4.441, -2.204], [0.0, -1.776, -2.204], [-3.077, -1.776, -2.204], [0.0, -7.105, -0.317], [-1.538, -4.441, -0.317], [-3.077, -7.105, -0.317], [-4.615, -4.441, -0.317], [0.0, -1.776, -0.317], [-3.077, -1.776, -0.317], [-3.077, -5.329, 0.314], [-4.615, -2.664, 0.314], [0.0, -5.329, 0.314], [-1.538, -2.664, 0.314], [-3.077, 0.0, 0.314], [0.0, 0.0, 0.314], [-3.077, -5.329, 2.206], [-4.615, -2.664, 2.206], [0.0, -5.329, 2.206], [-1.538, -2.664, 2.206], [-3.077, 0.0, 2.206], [0.0, 0.0, 2.206], [0.0, -7.105, 2.831], [-1.538, -4.441, 2.831], [-3.077, -7.105, 2.831], [-4.615, -4.441, 2.831], [0.0, -1.776, 2.831], [-3.077, -1.776, 2.831], [-0.001, -7.111, 4.715], [-1.54, -4.442, 4.713], [-3.08, -7.104, 4.718], [-4.618, -4.443, 4.719], [-0.002, -1.781, 4.718], [-3.08, -1.773, 4.718], [-4.622, -6.22, 5.351], [-0.004, -3.558, 5.352], [-1.536, -6.217, 5.345], [-3.077, -3.55, 5.343], [-4.623, -0.884, 5.348], [-1.537, -0.892, 5.355], [-3.076, -3.549, 7.222], [-4.628, -0.882, 7.232], [-4.626, -6.221, 7.238], [-1.533, -6.217, 7.227], [-0.005, -3.56, 7.24], [-1.535, -0.895, 7.248], [-3.082, -5.33, 7.838], [-4.62, -2.66, 7.852], [-3.083, -0.005, 7.852], [-1.539, -2.675, 7.884], [-0.001, -5.33, 7.895], [-4.621, -7.986, 7.899], [-3.066, -5.32, 9.699], [-4.6, -2.653, 9.724], [-3.079, 0.008, 9.726], [-1.532, -2.668, 9.788], [0.01, -5.32, 9.802], [-4.608, -7.982, 9.812], [-3.105, -3.575, 10.399], [-1.575, -6.235, 10.395], [-1.567, -0.895, 10.41], [-4.593, -0.885, 10.437], [0.051, -3.525, 10.443], [-4.558, -6.163, 10.462], [-0.082, -5.373, 12.006], [-1.515, -2.976, 12.062], [1.292, -7.809, 12.056], [-2.894, -0.782, 12.277], [-5.15, -2.055, 12.307], [-2.619, -6.536, 12.378], [-3.895, -4.278, 12.388], [-0.671, -7.064, 13.825], [-1.965, -4.766, 13.835], [-0.934, -1.393, 13.862], [-4.506, -6.047, 13.901], [0.342, -3.738, 13.897], [-3.304, -2.532, 13.932], [-4.696, -0.297, 13.958], [-2.564, -6.514, 15.502], [-3.902, -4.291, 15.507], [-2.775, -0.795, 15.533], [-5.239, -2.018, 15.546], [-1.466, -3.118, 15.557], [-0.171, -5.42, 15.567], [1.127, -7.702, 15.567], [-2.038, -4.829, 17.188], [0.393, -3.711, 17.198], [-3.351, -2.55, 17.151], [-0.721, -7.113, 17.204], [-4.443, -5.984, 17.188], [-0.932, -1.416, 17.193], [-4.666, -0.263, 17.151], [-0.166, -5.408, 18.833], [-3.892, -4.256, 18.814], [-1.482, -3.113, 18.822], [1.153, -7.704, 18.821], [-2.584, -6.561, 18.819], [-5.212, -1.973, 18.804], [-2.805, -0.852, 18.81], [-2.03, -4.826, 20.449], [0.392, -3.679, 20.458], [-3.352, -2.545, 20.478], [-0.714, -7.138, 20.46], [-4.451, -5.989, 20.448], [-0.931, -1.413, 20.48], [-4.669, -0.282, 20.477]]}}], "notes_on_the_results": {"notes": ["the search could add or remove atoms at the chemical potentials given, as if from a reservoir, and the interface energy includes what that gained; had the two crystals been their only source, with pure elements left over, the same cells would give 1.98 J/m², or less if those elements reacted in turn"]}, "run_times": ["structure search with the learned potential PET-MAD, 5 runs (103 to 219 atoms): 739 to 1,459 s each on 16 vCPUs (AMD EPYC, Intel Xeon).", "r²SCAN relaxation in our DFT code, 4 runs (103 to 191 atoms): 139 to 286 s each on 16 vCPUs (Intel Xeon).", "r²SCAN single point in our DFT code (191 atoms): 2,984 s on 16 vCPUs (Intel Xeon).", "r²SCAN single point in our DFT code, 3 runs (103 to 165 atoms): 129 to 181 s each on 16 vCPUs (Intel Xeon)."]}